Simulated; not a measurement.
{"formula": "TiOs", "space_group": "Pm-3m", "property": "relaxed structure and ground state", "method": {"name": "revPBE+D3", "program": "dft", "in_general": "The crystal is relaxed with density functional theory in a plane-wave PAW code, using revPBE+D3, with spin. That is revPBE, a GGA functional, with the D3(BJ) correction for dispersion forces. DFT starts from a learned potential's guess (PET-MAD or PET-OMat) where that lies near the starting structure, and from the starting structure too where the guess goes far. A few collinear magnetic orders are tried wherever a moment survives, and the relaxation keeps the starting symmetry unless such an order lowers it. All this is at 0 K, for perfectly ordered crystals, without zero-point energy, spin–orbit coupling or a Hubbard U."}, "structure": {"cell": {"a": 3.049}, "sites": [["Ti", "1a", 0, 0, 0], ["Os", "1b", 0.5, 0.5, 0.5]], "relaxed_in": "revPBE+D3", "starting_structure": "a measured one from the Crystallography Open Database", "before_relaxation": {"space_group": "Pm-3m", "cell": {"a": 3.08}, "sites": [["Ti", "1a", 0, 0, 0], ["Os", "1b", 0.5, 0.5, 0.5]]}}, "values": {"volume_Å3_per_atom": 14.18, "density_g_per_cm3": 13.94, "formation_energy_eV_per_atom": -0.745, "band_gap_eV": 0.0, "magnetic_order": "none"}, "measured": ["Measured at an unlisted temperature: a = 3.080 Å (Russian Metallurgy, page 147, 1971; COD 1537945). The relaxed volume is 3.0% smaller."], "notes_on_the_results": {"notes": ["Relaxed TiOs: space group Pm-3m, 2 atoms in the primitive cell, 14.18 Å³ per atom, 13.94 g/cm³", "Neighbours: Ti has 8 Os at 2.64 Å and 6 Ti at 3.05 Å. Os has 8 Ti at 2.64 Å and 6 Os at 3.05 Å.", "Formation energy: −0.745 eV per atom, from ω-Ti (space group P6/mmm; revPBE+D3 puts this form 19 meV per atom lower than hcp Ti) and hcp Os (space group P6_3/mmc).", "Magnetism: no moments. No lower state came from starting with parallel spins.", "Band gap (revPBE+D3): none, so it is a metal. Its electrons could fill whole bands, but these overlap the next by at least 1.55 eV. The density of states at the Fermi level, averaged over about 0.1 eV, is 0.19 per eV per atom."]}, "run_times": {"this_calculation": ["revPBE+D3 single point, 4 runs (2 atoms): from 5 s (2,048 k-points, light settings) to 7 s (2,048 k-points, spin-polarised, light settings) on 4 vCPUs (Intel Xeon), summing to 24 s.", "revPBE+D3 relaxation, 2 runs (2 atoms): 5 s (3,456 k-points, 5 steps) and 13 s (8,788 k-points, 4 steps) on 4 vCPUs (Intel Xeon).", "revPBE+D3 single point with band energies (2 atoms, 1,458 k-points, bands at 248 k-points): 6 s on 4 vCPUs (Intel Xeon).", "s-dftd3, D3 dispersion energies at several volumes (2 atoms): 1 s on 4 vCPUs (Intel Xeon).", "Together these used 3.3 vCPU-minutes."]}}